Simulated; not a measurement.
{"formula": "Ba2MnZrSe5", "space_group": "Cmc2_1", "property": "electric field gradients and quadrupole couplings", "method": {"name": "r²SCAN+rVV10", "program": "dft", "known_error": "In our tests on 74 crystals, none a known magnet or with a U, 83 quadrupole couplings lay typically 10% from the measured ones, but small ones can be far off, and in four salts with nearly degenerate d orbitals Fe's Mössbauer splittings were mostly 1.6 to 3 times too large."}, "notes": ["The gradients are for atoms at rest. Vzz is the tensor's principal value of largest size. A coupling is the size of eQVzz/h, for the isotope's tabulated quadrupole moment Q (Stone, IAEA, INDC(NDS)-0833, 2021). A site's number counts its element's sites in the structure's order.", "The gradients are those of the magnetic state, whose order, uneven filling of the orbitals or slight distortion can give a site a gradient or an asymmetry that the structure's symmetry forbids. Where it makes a site's atoms differ, the largest is given. An NQR line leaves out the hyperfine field of that order, which would split it.", "The remaining notes are on the crystal's structure and ground state.", "Without a U, the gap in r²SCAN+rVV10 of a compound with moments on an open d shell can be several times too narrow.", "r²SCAN+rVV10 can choose the wrong magnetic order, or give one to a crystal that really has none."], "caution": "Some of these results are doubtful; see the notes after them.", "structure": {"cell": {"a": 4.17, "b": 18.48, "c": 13.121}, "sites": [["Ba", "4a", 0, 0.1116, 0], ["Ba", "4a", 0, 0.127, 0.374], ["Mn", "4a", 0, 0.4389, 0.2429], ["Zr", "4a", 0, 0.2073, 0.6682], ["Se", "4a", 0, 0.0603, 0.6372], ["Se", "4a", 0, 0.2873, 0.0334], ["Se", "4a", 0, 0.3059, 0.3102], ["Se", "4a", 0, 0.3483, 0.6835], ["Se", "4a", 0, 0.5007, 0.4077]], "relaxed_in": "r²SCAN+rVV10", "starting_structure": "a calculated one from the Alexandria database"}, "values": {"sites": {"Ba1": {"Vzz_1e21_V_per_m2": -9.56, "asymmetry": 0.66, "isotope": "137Ba", "quadrupole_coupling_size_MHz": 54.6, "highest_NQR_line_MHz": 29.2}, "Ba2": {"Vzz_1e21_V_per_m2": 3.9, "asymmetry": 0.36, "isotope": "137Ba", "quadrupole_coupling_size_MHz": 22.2, "highest_NQR_line_MHz": 11.4}, "Mn": {"Vzz_1e21_V_per_m2": 4.91, "asymmetry": 0.45, "Vzz_axis": "towards a neighbouring Se", "isotope": "55Mn", "quadrupole_coupling_size_MHz": 39.2, "highest_NQR_line_MHz": 11.3}, "Zr": {"Vzz_1e21_V_per_m2": -7.82, "asymmetry": 0.36, "isotope": "91Zr", "quadrupole_coupling_size_MHz": 33.3, "highest_NQR_line_MHz": 9.75}, "Se1": {"Vzz_1e21_V_per_m2": 1.26, "asymmetry": 1.0}, "Se2": {"Vzz_1e21_V_per_m2": -10.3, "asymmetry": 0.61}, "Se3": {"Vzz_1e21_V_per_m2": 5.31, "asymmetry": 0.64}, "Se4": {"Vzz_1e21_V_per_m2": -2.56, "asymmetry": 0.92}, "Se5": {"Vzz_1e21_V_per_m2": 6.98, "asymmetry": 0.48}}}, "ground_state": {"method": "r²SCAN+rVV10", "program": "dft", "energy_above_hull_meV_per_atom": 27, "magnetic_order": "antiferromagnetic"}, "notes_on_the_results": {"notes": ["By Löwdin's projections, Mn's d orbitals hold 5.39 electrons, and dxy + dx²−y² − (dxz + dyz)/2 − dz² is +0.07, with z along the axis of Vzz. These counts move charge from anions to cations, so they compare only between sites with like neighbours, and to about 0.03 electron. A positive imbalance makes Vzz more positive, but uneven p orbitals, which aren't counted, often outweigh it.", "Where the asymmetry is near 1, Vzz's sign and axis say little."]}, "run_times": {"this_property": ["r²SCAN+rVV10 single point with electric field gradients (36 atoms, 40 k-points, spin-polarised): 2.3 min on 16 vCPUs (AMD EPYC).", "r²SCAN+rVV10 single point (36 atoms, 40 k-points, spin-polarised): 4.2 min on 16 vCPUs (AMD EPYC).", "Together these used 1.7 vCPU-hours."]}}